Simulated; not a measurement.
{"formula": "MgSeO3·2H2O", "space_group": "P2_1/c", "property": "Bader charges", "method": {"name": "r²SCAN, with Bader's analysis of the density", "program": "our DFT code", "known_error": "In our tests on over 100 crystals, our DFT code's and VASP's mean charges of an element differed by 0.01 e in the median, and by about 0.3 e at most, in perchlorates, where our DFT code's match a calculation with all the electrons."}, "notes": ["Sites are numbered by element in the order of the structure's list, and are given only where an element's atoms differ by 0.05 e or more.", "A Bader charge is not an oxidation state: in a salt it's usually smaller, and in an alloy it also counts how the atoms share the space.", "Our own script averages the atoms' charges, and gives any maximum of the density on a bond between two like atoms of a non-metal or metalloid to those atoms.", "The remaining notes are on the crystal's structure and ground state.", "The gap in r²SCAN is typically 20 to 30% too narrow, by our tests."], "structure": {"cell": {"a": 6.476, "b": 8.741, "c": 9.217, "beta": 125.24}, "sites": [["Mg", "4e", 0.1669, 0.1384, 0.0166], ["H", "4e", 0.0764, 0.1291, 0.6416], ["H", "4e", 0.298, 0.0688, 0.6294], ["H", "4e", 0.3137, -0.017, 0.2998], ["H", "4e", 0.435, 0.147, 0.3742], ["Se", "4e", 0.2336, 0.6538, 0.337], ["O", "4e", 0.0908, 0.6715, 0.7632], ["O", "4e", 0.136, 0.5942, 0.4652], ["O", "4e", 0.1607, 0.1422, 0.5818], ["O", "4e", 0.4116, 0.0645, 0.292], ["O", "4e", 0.4622, 0.2014, 0.0044]], "relaxed_in": "r²SCAN", "starting_structure": "a measured one from the Crystallography Open Database"}, "values": {"mean_charges_e": {"Mg": 1.77, "H": 0.63, "Se": 2.07, "O": -1.28}, "charges_of_unlike_sites_e": {"O1": -1.23, "O2": -1.29, "O3": -1.31, "O4": -1.31, "O5": -1.23}, "mean_basin_volumes_Å3": {"Mg": 4.7, "H": 1.8, "Se": 15.1, "O": 15.9}}, "ground_state": {"method": "r²SCAN", "program": "our DFT code", "energy_above_hull_meV_per_atom": 0, "magnetic_order": "none"}, "run_times": {"this_property": ["Our DFT code, r²SCAN single point with Bader charges (44 atoms, 90 k-points): 17 s on 16 vCPUs (AMD EPYC)."]}}